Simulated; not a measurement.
{"formula": "Y2Ru3Ga", "space_group": "P6_3/mmc", "property": "optical response and colour of a metal", "method": {"name": "r²SCAN", "program": "dft", "known_error": "In our tests on 21 metals, its reflectance near 633 nm missed the measured one by 4 percentage points in the median, but by 19 to 28 in copper, TiN and AuAl₂, and in an earlier test by 38 in VN."}, "notes": ["The spectrum is that of independent particles, without local fields or spin–orbit coupling. The free electrons' damping isn't calculated, but taken as 0.1 eV. The transitions between bands are smeared by 0.1 eV, and their lifetimes, which would smooth peaks and dips, are left out.", "A reflectance is a flat surface's at normal incidence, and the colour is that of its mirror reflection in daylight. They and ε are means over polarisations. The film is free-standing and has that mean ε, and the sunlight is AM1.5G. The sphere is far smaller than the wavelength, and a value for a range is a mean over photon energy.", "These are the figures of the magnetic order that is given, and can change much with that order. The plasma energy and colour can be far off if the moments are false.", "The lowest plasmon is taken as the first energy at which ε₁ rises through zero with an ε₂ under 2, or under 5 if that zero is sharp. The strongest peak of energy loss can lie far higher. Over 8 eV ε₁ often grazes zero, so the plasmon can be many eV wide, and another zero could have counted. Its energy hasn't been tested against measurement.", "The remaining notes are on the crystal's structure and ground state.", "r²SCAN can give a metal moments that are too large, or that the real one lacks, and can choose the wrong order."], "caution": "The crystal's structure or ground state is in some doubt; see the notes after the results.", "values": {"unscreened_plasma_energy_of_free_electrons_eV": 3.5, "least_unscreened_plasma_energy_over_polarisations_eV": 3.2, "polarisation_of_plasmon_and_onset": "across c", "lowest_plasmon_eV": 14.68, "interband_onset_eV": null, "reflectance_percent": {"450 nm": 56, "550 nm": 60, "633 nm": 58, "650 nm": 59}, "permittivity_at_633_nm": {"ε1": -1.3, "ε2": 24}, "interband_ε2": {"0.5 eV": 81, "0.75 eV": 58, "1 eV": 49, "1.25 eV": 41, "1.5 eV": 34, "2 eV": 24, "3 eV": 17, "5 eV": 7.0}, "plasmonic_quality_−ε1/ε2_at_633_nm": 0.05, "colour_CIELAB": {"L*": 81, "a*": -1, "b*": 3, "C*": 3}, "sunlight_absorbed_by_an_opaque_piece_percent": 37, "daylight_through_a_10_nm_film_percent": 19, "width_of_hyperbolic_range_eV": 0.0, "absorption_of_a_small_sphere_in_water_um2_per_um3": {"400 to 700 nm": 13, "700 to 1350 nm": 4.0}, "mean_interband_ε2_from_800_to_2500_nm": 51}, "structure": {"cell": {"a": 5.398, "c": 8.558}, "sites": [["Y", "4f", "1/3", "2/3", 0.0672], ["Ru", "6h", 0.829, 0.658, 0.25], ["Ga", "2a", 0, 0, 0]], "relaxed_in": "r²SCAN", "starting_structure": "a calculated one from the Open Quantum Materials Database"}, "ground_state": {"method": "r²SCAN", "program": "dft", "energy_above_hull_meV_per_atom": 11, "magnetic_order": "ferromagnetic"}, "notes_on_the_results": {"notes": ["The free electrons' plasma energy is 3.50 eV (3.6 across c and 3.2 along c). The plasmon is given for light polarised across c, where the crystal conducts best. That polarisation's ε₁ first rises through zero at 0.85 eV, but with an ε₂ of 55 that is too damped to count as a plasmon. The lowest zero that is sharp, or has little loss, is the plasmon at 14.68 eV.", "For light polarised across c, the ε₂ of the transitions between bands is already over 1 at 0.3 eV, the lowest energy that is looked at, so no onset is given. A clear window, in which it stays under 1 just above the plasmon, is looked for only where the plasmon lies under 5 eV.", "At 633 nm, by axis, ε is −5.0 + 23i across c and 6.0 + 26i along c. Depending on the polarisation, it reflects 60% across c and 55% along c, a contrast of 5 points.", "The absorption of a small sphere of it in water has no strong, clear peak between 0.5 and 5 eV, but rises to 72 μm² per μm³ by 5 eV. The sphere's plasmon needs ε₁ near −3.5 and a small ε₂.", "From 1.70 eV to 2.12 eV, ε₁ is negative for one polarisation and positive for another, and that is the widest of several such stretches. But to count as hyperbolic it has to be larger in size than ε₂ in both, and no such range is 0.05 eV wide. Within that stretch it comes nearest at 1.95 eV, where ε is −5.1 + 23i across c and 5.8 + 26i along c.", "The remaining notes are on the crystal's structure and ground state.", "The ground state leaves out spin–orbit coupling, which is strong on Ru, and can change or remove the moments, and with them the order and any gap."]}, "run_times": {"this_property": ["r²SCAN single point with independent-particle optics (12 atoms, 486 k-points, 200 bands, k·p interpolation between the k-points, spin-polarised): 2.0 min on 16 vCPUs (Intel Xeon)."]}}